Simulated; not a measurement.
{"formula": "K4CaCe3S8", "space_group": "R-3m", "property": "relaxed structure and formation energy", "method": {"name": "r²SCAN+rVV10", "program": "dft", "known_error": "On compounds with a large volume per atom in our tests, it missed measured formation enthalpies by 0.06 eV per atom and volumes by 1.7% on average. Its competing phases and elements may have used any of our builds. Put on one zero, their energies agreed within 0.13 meV per atom in nine of ten, but about one magnetic run in fifty ended in another state."}, "notes": ["A learned potential took the relaxation's first steps, and DFT finished it. No distortion of lower symmetry was looked for, except any that an order of spins or orbitals brings, so the crystal may be unstable against one.", "The hull is built from a list of measured and predicted phases of these elements, in the same method. Most of those were relaxed by a learned potential and then loosely by DFT, which in a few left the potential's cell as it was.", "The states at the Fermi level are averaged over about 0.1 eV.", "A label such as K1 counts that element's sites, in the structure's order.", "The formation energy is relative to bcc K, fcc Ca, fcc Ce and orthorhombic S₈.", "Our list of phases has no other structure of this formula, so none was compared.", "r²SCAN leaves the 4f electron of trivalent Ce at the Fermi level, which can make an insulator a metal. A partly filled 4f shell has several states in r²SCAN, and a calculation can end in one that is up to 0.1 eV per atom above the lowest.", "r²SCAN+rVV10 can give a metal moments that are too large, or that the real one lacks, and can choose the wrong order.", "The moment on Ce is the spin alone, without the orbital moment, which opposes the spin and is usually larger."], "caution": "Some of these results are doubtful; see the notes after them.", "structure": {"cell": {"a": 8.315, "c": 21.725}, "sites": [["K", "3a", 0, 0, 0], ["K", "9e", 0.5, 0, 0], ["Ca", "3b", 0, 0, 0.5], ["Ce", "9d", 0.5, 0, 0.5], ["S", "6c", 0, 0, 0.2365], ["S", "18h", 0.1637, 0.8363, 0.0978]], "relaxed_in": "r²SCAN+rVV10", "before_relaxation": {"source": "a calculated one from the Alexandria database", "space_group": "R-3m", "cell": {"a": 8.374, "c": 21.997}, "sites": [["K", "3a", 0, 0, 0], ["K", "9e", 0.5, 0, 0], ["Ca", "3b", 0, 0, 0.5], ["Ce", "9d", 0.5, 0, 0.5], ["S", "6c", 0, 0, 0.2352], ["S", "18h", 0.1631, 0.8369, 0.0989]]}}, "values": {"formation_energy_eV_per_atom": -2.092, "energy_above_hull_meV_per_atom": 0, "cohesive_energy_eV_per_atom": 4.81, "band_gap_eV": 0.0, "states_at_fermi_level_per_eV_per_atom": 0.88, "unenhanced_sommerfeld_coefficient_mJ_per_K2_per_mol_of_atoms": 2.07, "density_g_per_cm3": 3.34, "volume_Å3_per_atom": 27.1, "magnetic_order": "ferromagnetic", "kind_of_order_is_decided_in_this_method": false, "net_moment_μB_per_formula_unit": 2.0, "dimensions_of_bonding": 3, "is_polar": false, "nearest_neighbours_Å": {"Ce–S": 2.81, "Ca–S": 2.86, "K–S": 3.17}, "neighbours": {"K1": "6 S at 3.17 Å [KS₆ octahedron, angles 80 to 100°]", "K2": "6 S (2 at 3.19 and 4 at 3.22 Å) [KS₆ octahedron, angles 81 to 99°]", "Ca": "6 S at 2.86 Å [CaS₆ octahedron, angles 85 to 95°]", "Ce": "6 S (4 at 2.81 and 2 at 2.84 Å) [CeS₆ octahedron, angles 85 to 95°]", "S1": "3 Ce at 2.84 Å and 3 K at 3.19 Å", "S2": "2 Ce at 2.81 Å, 1 Ca at 2.86 Å and 3 K (1 at 3.17 and 2 at 3.22 Å)"}, "lowest_mixture_of_other_formulas": [{"formula": "K3CaCe2S6", "space_group": "C2/m", "share_of_atoms": 0.75, "formation_energy_eV_per_atom": -2.071, "structure_is_from": "Alexandria"}, {"formula": "KCeS2", "space_group": "R-3m", "share_of_atoms": 0.25, "formation_energy_eV_per_atom": -2.144, "structure_is_from": "the Materials Project"}], "energy_above_that_mixture_meV_per_atom": -3}, "notes_on_the_results": {"notes": ["Through its 6 S, Ca shares edges with 6 Ce. Through its 6 S, Ce shares edges with 2 Ca and 4 Ce. That count leaves out K.", "The relaxed crystal is itself among the listed phases, one from Alexandria.", "The magnetic order is undecided, since the lowest states are too close to rank with confidence.", "Any gap is under 0.05 eV. Its Fermi level lies less than 0.1 eV above a gap of about 1.3 eV, with 2 electrons between them for every 16 atoms, and less than 0.1 eV below a gap of about 0.7 eV, with 1 hole between them for every 16 atoms."]}, "run_times": {"relaxation_and_ground_state": ["The learned potential PET-MAD, first guess at the structure, which DFT may not use (16 atoms): 10 s on 4 vCPUs (AMD EPYC).", "r²SCAN+rVV10 single point (16 atoms, 3×3×3 k-mesh, spin-polarised): 2.6 min on 4 vCPUs (Intel Xeon).", "r²SCAN+rVV10 relaxation (16 atoms, 108 k-points, spin-polarised, 4 steps): 28 s on 16 vCPUs (Intel Xeon).", "r²SCAN+rVV10 single point (16 atoms, 108 k-points, light settings): 10 s on 4 vCPUs (AMD EPYC).", "r²SCAN+rVV10 single point, 9 runs (spin-polarised): from 15 s (32 atoms, 49 k-points, light settings) to 95 s (32 atoms, 54 k-points, light settings) on 16 vCPUs, summing to 5.1 min.", "r²SCAN+rVV10 single point with band energies, 2 runs (16 atoms, 8×8×8 k-mesh, spin-polarised): 17 s (bands at 8 k-points) and 25 s (bands at 65 k-points) on 16 vCPUs (AMD EPYC).", "Together these used 1.9 vCPU-hours."]}}